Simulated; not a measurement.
{"formula": "Bi2Te2S", "space_group": "R3m", "property": "Pockels effect", "method": {"name": "r²SCAN perturbation theory for χ⁽²⁾, the Raman tensors and the Born charges, and r²SCAN+rVV10 finite displacements for the vibrations at Γ, in a clamped cell at 0 K and at low optical frequency", "program": "The DFT code, with our own scripts for combining those by Veithen, Gonze and Ghosez's formula", "known_error": "In our tests on three crystals whose gaps in r²SCAN are under 1.5 eV, CdSe's r was 0.9 times the measured one, GaAs's 1.4 times, and CuCl's had the wrong sign."}, "notes": ["r is in Voigt's notation, with x along a and z along c. Symmetry gives the entries that aren't listed, and all change sign in the inverted crystal.", "Each largest value is over all polarisations of the light and directions of the field. The field's sense, which isn't given, is the one that makes r positive, and its parts' signs follow that.", "A field E changes the refractive index n by −n³rE/2.", "Where a cation has a lone pair, as Pb, Bi and Sn can, r²SCAN can greatly overstate the polar distortion, as it did in PbTiO₃ and Sn₂P₂S₆.", "The tests that give the known error had no compound of Bi.", "The remaining notes are on the crystal's structure and ground state.", "Without spin–orbit coupling, the gap in r²SCAN+rVV10 of a compound of Pb, Bi or Po can be far wider than the real one, as it is in PbTe and Bi₂Te₃.", "With spin–orbit coupling a gap in r²SCAN+rVV10 is usually too narrow, so it needn't be nearer the real one than the gap without."], "caution": "Some of these results are doubtful; see the notes after them.", "values": {"largest_r_pm_per_V": 9.9, "largest_n3r_pm_per_V": 503, "largest_n3r_over_the_permittivity_along_the_field_pm_per_V": 26.5, "of_the_largest_r": {"light_polarised": "along c", "field": "along c", "electrons_part_pm_per_V": 2.48, "ions_part_pm_per_V": 7.42, "clamped_permittivity_along_the_field": 19.0, "vibrations_that_give_most": [{"frequency_cm-1": 68, "part_pm_per_V": 4.91, "kinetic_energy": "65% on Bi and 28% on Te"}, {"frequency_cm-1": 208, "part_pm_per_V": 3.34, "kinetic_energy": "86% on S and 12% on Bi"}, {"frequency_cm-1": 153, "part_pm_per_V": -1.15, "kinetic_energy": "57% on Te and 41% on Bi"}]}, "r_pm_per_V": {"r33": -9.9, "r22": 2.6, "r51": -2.57, "r13": -0.92}, "electrons_parts_pm_per_V": {"r33": -2.48, "r22": -2.15, "r51": -2.15, "r13": -1.3}, "ions_parts_pm_per_V": {"r33": -7.42, "r22": 4.74, "r51": -0.42, "r13": 0.38}, "refractive_indices_for_light_polarised": {"across c": 4.758, "along c": 3.703}}, "structure": {"cell": {"a": 4.272, "c": 30.088}, "sites": [["Bi", "3a", 0, 0, 0], ["Bi", "3a", 0, 0, 0.1934], ["Te", "3a", 0, 0, 0.3917], ["Te", "3a", 0, 0, 0.5951], ["S", "3a", 0, 0, 0.8171]], "relaxed_in": "r²SCAN+rVV10", "starting_structure": "a calculated one from the Alexandria database"}, "ground_state": {"method": "r²SCAN+rVV10", "program": "dft", "energy_above_hull_meV_per_atom": 51, "magnetic_order": "none"}, "notes_on_the_results": {"notes": ["The electrons' response keeps r²SCAN's own gap, which is about 1.1 eV on its k-mesh, though a mesh can miss the band edges. The cell is clamped, as above its acoustic resonances, so the part that a piezoelectric strain adds is left out.", "The product n³r is largest for about the same light and field as r.", "The ratio of n³r to the clamped permittivity along the field is largest for about the same light and field as r.", "Spin–orbit coupling, which this response leaves out, closes the crystal's calculated gap, and if it closes the real one these values don't hold.", "The remaining notes are on the crystal's structure and ground state.", "The crystal lies 51 meV per atom above another structure of this formula, a measured one (COD 9012420) in space group R-3m."]}, "run_times": {"this_property": ["r²SCAN DFPT Raman tensors and χ⁽²⁾ with their ground state (5 atoms, 64 k-points, 675-point k-mesh for the density and further k-points of its own for the field's response): 3.7 min on 16 vCPUs (AMD EPYC).", "r²SCAN+rVV10 finite-difference Γ-point phonons with their ground state (5 atoms, 169 k-points): 34 s on 16 vCPUs (AMD EPYC).", "r²SCAN DFPT permittivity and Born charges with their ground state (5 atoms, 169 k-points, 800-point k-mesh for the density and further k-points of its own for the field's response): 82 s on 16 vCPUs (AMD EPYC).", "Together these used 90 vCPU-minutes."]}}